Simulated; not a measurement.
{"property": "binding energies and charge levels of a defect pair", "host": "β-Si₃N₄", "formula": "Si3N4", "space_group": "P6_3/m", "defect": "C on a site of Si next to Ge on a site of Si", "symbol": "C_Si–Ge_Si", "method": "The defects' values and the gaps are calculated by DFT, and not measured. The main ones are the hybrid HSE06's, with PBE0's and r²SCAN's beside them where those were obtained. The program is the DFT code, a plane-wave PAW code, at 420 eV, with one mean-value k-point in each supercell. In every functional the cell is held at r²SCAN's lattice, and the host's sites and the distances between them are r²SCAN's. At each charge r²SCAN relaxed many starts in the small cell (sites, bonds made or broken, spins and random moves), and the best of those in the main cell. HSE06 then relaxed the best few at the charges that might be stable, with further starts where a carrier might settle on one atom. PBE0, whose gap is wider, relaxed HSE06's lowest states again. Charged cells have Kumagai and Oba's correction (Phys. Rev. B 89, 195205), by our own code, with the static permittivity. Band edges are the perfect crystal's in the same functional, a hybrid's from a coarse mesh plus r²SCAN's change to a fine one, and they aren't shifted to the measured gap. As a check of the size, r²SCAN's lowest structures were relaxed again in the large cell. There is no spin–orbit coupling, dispersion term or vibrational energy. Each run's spin is collinear and fixed. Open shells with no net spin were tried only on dangling bonds in a covalent crystal, or where some moments had turned over by themselves. Holes on separate anions were mostly tried only with parallel spins, so their net spin is undecided.", "known_error": "Against 60 measured levels of pairs, most of them in Si and none a deep one in an oxide, this method's HSE06 missed by 0.09 eV on average and by at most 0.42, so close levels or spins may be in the wrong order, and 14 of the 60 came out metastable or at or beyond a band's edge. Against 18 measured binding energies HSE06 missed by 0.21 eV on average and by at most 0.74, nearly always binding too strongly. Other functionals' values weren't checked against measurements. Levels in wide-gap oxides and nitrides are probably less sure, since they move with the share of exact exchange. The large cell moved about 95% of r²SCAN's levels and bindings by 0.09 eV or less, though it tends to move a layered host's further. Searching 61 defects again, with three times the random moves, found a lower state in HSE06 for 5 of them, by 0.2 to 0.5 eV, and at 7 of 183 stable charges.", "definitions": "The two parts are nearest neighbours of their kinds of site, and an interstitial lies beside its partner or on an atom beside it. A binding energy is the separate parts' energy less the pair's, so it's positive where they attract. At a fixed charge the parts share it in the cheapest way that their counted states allow, which may leave a hole (h⁺) or an electron (e⁻) to the crystal. At a given Fermi level each has its own stable charge, and electrons come and go at that level. A neutral defect is the lowest of its neutral state and its charged ones with their carriers given to the crystal, at the band's edge or self-trapped. Each charge has the lowest sites, shape and spin that were found for it, so a level may join states on unlike sites. Levels are thermodynamic. Stable charges, structures and unlabelled values are HSE06's. A level at or just beyond an edge is of a localised state, and may lie inside the real gap, above all where HSE06's is too narrow. Another functional's values are for the same charges, from its own valence band, and may lie outside its own gap. They're left out where no such state was obtained in it, or its lowest isn't counted. A state isn't counted if a carrier has over 30% of its weight spread on the far half of the atoms, so shallow, hydrogen-like levels are missing, and such a donor or acceptor shows as charged across the gap. Nor is one in which the host breaks down at an extreme charge, by joining its anions with more holes than the parts bring or by further atoms leaving their sites, though most that have a milder charge's shape do count, as do most pairs with v_O at +2. Such states weren't searched in full. A state's energy is its cell's less the perfect cell's, with its electrons exchanged at the valence band's top and no reservoir for its atoms. Its nearest atoms are in Å from its middle. An atom's moment is the spin in its share of the cell, which can be a neighbour's dangling bond's. A small v is a vacancy.", "notes_with_values_in_HSE06_unless_they_name_another_method": ["Some of these results are doubtful; see the notes after them."], "band_gap_eV": {"HSE06": 5.78, "PBE0": 6.54, "r2SCAN": 4.99}, "binding_energies": {"at_fixed_charge": [{"reaction": "C_Si(+1) + Ge_Si(0) → C_Si–Ge_Si(+1)", "binding_eV": {"HSE06": 0.27, "PBE0": 0.27, "r2SCAN": 0.26, "r2SCAN_in_the_large_cell": 0.27}}, {"reaction": "C_Si(0) + Ge_Si(0) → C_Si–Ge_Si(0)", "binding_eV": {"HSE06": 0.15, "PBE0": 0.15, "r2SCAN": 0.15, "r2SCAN_in_the_large_cell": 0.15}}, {"reaction": "C_Si(-1) + Ge_Si(0) → C_Si–Ge_Si(-1)", "binding_eV": {"HSE06": 0.34, "PBE0": 0.34, "r2SCAN": 0.34, "r2SCAN_in_the_large_cell": 0.34}}, {"reaction": "C_Si(-2) + Ge_Si(0) → C_Si–Ge_Si(-2)", "binding_eV": {"HSE06": 0.36, "PBE0": 0.36, "r2SCAN": 0.37, "r2SCAN_in_the_large_cell": 0.38}}, {"reaction": "C_Si(-2) + Ge_Si(-2) → C_Si–Ge_Si(-4)", "binding_eV": {"HSE06": -0.4, "PBE0": -0.41, "r2SCAN": -0.44, "r2SCAN_in_the_large_cell": -0.38}}], "by_fermi_level_in_HSE06": [{"fermi_level": "the valence band's top", "reaction": "C_Si(+1) + Ge_Si(0) → C_Si–Ge_Si(+1)", "binding_eV": {"HSE06": 0.27}}, {"fermi_level": "mid-gap", "reaction": "C_Si(0) + Ge_Si(0) → C_Si–Ge_Si(0)", "binding_eV": {"HSE06": 0.15}}, {"fermi_level": "the conduction band's bottom", "reaction": "C_Si(-4) + Ge_Si(-2) → C_Si–Ge_Si(-4) + 2 e⁻", "binding_eV": {"HSE06": -1.15}}], "between_neutral_defects_in_HSE06": {"binding_eV": {"HSE06": 0.15}, "with_their_carriers_in_the_crystal": []}, "further_apart_in_r2SCAN": {"charge": 0, "about": "Some pairings beyond nearest neighbours, on the nearest pair's kinds of site, each relaxed once at its spin, with no search. A negative energy means that it's bound more strongly.", "pairings": [{"sites_apart_Å": 3.89, "energy_above_the_nearest_pair_eV": {"r2SCAN": 0.18}}]}}, "stable_charges_in_HSE06": [1, 0, -1, -2, -4], "charge_transition_levels": [{"transition": "(+1/0)", "above_valence_band_eV": {"HSE06": 0.55, "PBE0": 0.93, "r2SCAN": 0.09, "r2SCAN_in_the_large_cell": 0.1}, "below_conduction_band_in_HSE06_eV": 5.22}, {"transition": "(0/-1)", "above_valence_band_eV": {"HSE06": 4.13, "PBE0": 4.52, "r2SCAN": 3.37, "r2SCAN_in_the_large_cell": 3.36}, "below_conduction_band_in_HSE06_eV": 1.64}, {"transition": "(-1/-2)", "above_valence_band_eV": {"HSE06": 4.18, "PBE0": 4.57, "r2SCAN": 3.61, "r2SCAN_in_the_large_cell": 3.61}, "below_conduction_band_in_HSE06_eV": 1.6}, {"transition": "(-2/-4)", "above_valence_band_eV": {"HSE06": 5.12, "PBE0": 5.52, "r2SCAN": 4.43, "r2SCAN_in_the_large_cell": 4.41}, "below_conduction_band_in_HSE06_eV": 0.65}], "levels_of_metastable_charges_between": [{"transition": "(-2/-3)", "above_valence_band_eV": {"HSE06": 5.46, "r2SCAN": 4.73}, "below_conduction_band_in_HSE06_eV": 0.31}, {"transition": "(-3/-4)", "above_valence_band_eV": {"HSE06": 4.78, "r2SCAN": 4.14}, "below_conduction_band_in_HSE06_eV": 1.0}], "parts_alone": {"C_Si": {"stable_charges_in_HSE06": [1, 0, -2, -4], "charge_transition_levels": [{"transition": "(+1/0)", "above_valence_band_eV": {"HSE06": 0.44, "PBE0": 0.82, "r2SCAN": -0.01, "r2SCAN_in_the_large_cell": -0.01}, "below_conduction_band_in_HSE06_eV": 5.33}, {"transition": "(0/-2)", "above_valence_band_eV": {"HSE06": 4.26, "PBE0": 4.64, "r2SCAN": 3.59, "r2SCAN_in_the_large_cell": 3.6}, "below_conduction_band_in_HSE06_eV": 1.52}, {"transition": "(-2/-4)", "above_valence_band_eV": {"HSE06": 5.4, "PBE0": 5.79, "r2SCAN": 4.72, "r2SCAN_in_the_large_cell": 4.73}, "below_conduction_band_in_HSE06_eV": 0.38}], "levels_of_metastable_charges_between": [{"transition": "(0/-1)", "above_valence_band_eV": {"HSE06": 4.32, "PBE0": 4.7, "r2SCAN": 3.55, "r2SCAN_in_the_large_cell": 3.55}, "below_conduction_band_in_HSE06_eV": 1.46}, {"transition": "(-1/-2)", "above_valence_band_eV": {"HSE06": 4.2, "PBE0": 4.59, "r2SCAN": 3.63, "r2SCAN_in_the_large_cell": 3.65}, "below_conduction_band_in_HSE06_eV": 1.58}, {"transition": "(-2/-3)", "above_valence_band_eV": {"HSE06": 5.41, "PBE0": 5.8, "r2SCAN": 4.66, "r2SCAN_in_the_large_cell": 4.7}, "below_conduction_band_in_HSE06_eV": 0.36}, {"transition": "(-3/-4)", "above_valence_band_eV": {"HSE06": 5.39, "PBE0": 5.77, "r2SCAN": 4.77, "r2SCAN_in_the_large_cell": 4.75}, "below_conduction_band_in_HSE06_eV": 0.39}]}, "Ge_Si": {"stable_charges_in_HSE06": [0, -2], "charge_transition_levels": [{"transition": "(0/-2)", "above_valence_band_eV": {"HSE06": 4.74, "PBE0": 5.13, "r2SCAN": 4.03, "r2SCAN_in_the_large_cell": 4.03}, "below_conduction_band_in_HSE06_eV": 1.03}], "levels_of_metastable_charges_between": [{"transition": "(0/-1)", "above_valence_band_eV": {"HSE06": 5.65, "r2SCAN": 4.94}, "below_conduction_band_in_HSE06_eV": 0.13}, {"transition": "(-1/-2)", "above_valence_band_eV": {"HSE06": 3.84, "r2SCAN": 3.12}, "below_conduction_band_in_HSE06_eV": 1.94}]}}, "states": [{"method": "HSE06", "charge": 2, "stable_for_fermi_levels_eV": null, "net_spin_μB": 2, "structure": "One C lies 0.68 Å from a 4-fold site of Si, with 3 N at 1.37 to 1.40 Å. One Ge lies on a 4-fold site of Si, with 4 N at 1.80 to 1.91 Å. Those two atoms are 2.85 Å apart. Its largest moments, in μB, are 1.42 on N.", "energy_eV": {"HSE06": -3265.848}, "of_which_Kumagai_Oba_correction_eV": 0.8}, {"method": "HSE06", "charge": 1, "stable_for_fermi_levels_eV": [0.0, 0.55], "net_spin_μB": 1, "structure": "One C lies 0.70 Å from a 4-fold site of Si, with 3 N at 1.37 to 1.39 Å. One Ge lies on a 4-fold site of Si, with 4 N at 1.80 to 1.91 Å. Those two atoms are 2.90 Å apart. Its largest moments, in μB, are 0.77 on N.", "energy_eV": {"HSE06": -3266.464}, "of_which_Kumagai_Oba_correction_eV": 0.186, "nearest_atoms": ["C -0.30 0.16 -1.41", "Ge 0.30 -0.16 1.41", "N -1.08 -0.97 -1.39", "N 0.04 0.79 -0.22", "N 0.04 0.75 -2.63", "N -1.14 -1.23 1.53", "N 1.77 -1.24 1.38", "N 0.29 0.81 2.97", "N 1.80 -1.28 -1.35"], "next_state_found": {"method": "HSE06", "higher_by_eV": {"HSE06": 0.18}, "net_spin_μB": 1, "structure": "One C lies 0.66 Å from a 4-fold site of Si, with 3 N at 1.37 to 1.40 Å. One Ge lies on a 4-fold site of Si, with 4 N at 1.80 to 1.89 Å. Those two atoms are 2.85 Å apart. Its largest moments, in μB, are 0.78 on N."}}, {"method": "HSE06", "charge": 0, "stable_for_fermi_levels_eV": [0.55, 4.13], "net_spin_μB": 0, "structure": "One C lies on a 4-fold site of Si, with 4 N at 1.50 to 1.55 Å. One Ge lies on a 4-fold site of Si, with 4 N at 1.82 to 1.85 Å. Those two atoms are 2.89 Å apart.", "energy_eV": {"HSE06": -3265.911}, "of_which_Kumagai_Oba_correction_eV": 0, "nearest_atoms": ["C -0.55 1.34 0.00", "Ge 0.55 -1.34 0.00", "N 0.69 0.50 0.00", "N -0.58 2.17 1.27", "N -0.58 2.17 -1.27", "N -1.76 0.38 0.00", "N -0.21 -1.95 -1.54", "N -0.21 -1.95 1.54", "N 2.24 -2.09 0.00"], "next_state_found": {"method": "HSE06", "higher_by_eV": {"HSE06": 0.02}, "net_spin_μB": 0, "structure": "One Ge lies on a 4-fold site of Si, with 4 N at 1.81 to 1.86 Å. One C lies on a 4-fold site of Si, with 4 N at 1.51 to 1.54 Å. Those two atoms are 2.97 Å apart."}}, {"method": "HSE06", "charge": -1, "stable_for_fermi_levels_eV": [4.13, 4.18], "net_spin_μB": 1, "structure": "One Ge lies on a 4-fold site of Si, with 4 N at 1.81 to 1.88 Å. One C lies 0.54 Å from a 4-fold site of Si, with 3 N at 1.43 to 1.45 Å. Those two atoms are 3.02 Å apart. Its largest moments, in μB, are 0.60 on C.", "energy_eV": {"HSE06": -3261.776}, "of_which_Kumagai_Oba_correction_eV": 0.222, "nearest_atoms": ["Ge -1.04 -0.56 -0.93", "C 1.04 0.56 0.93", "N -0.17 -0.14 0.68", "N 2.26 -0.13 0.61", "N 1.02 1.65 1.90", "N -0.31 -0.14 -2.53", "N -1.39 -2.39 -0.94", "N -2.78 0.10 -0.95"], "next_state_found": {"method": "HSE06", "higher_by_eV": {"HSE06": 0.03}, "net_spin_μB": 1, "structure": "One C lies 0.53 Å from a 4-fold site of Si, with 3 N at 1.43 to 1.45 Å. One Ge lies on a 4-fold site of Si, with 4 N at 1.81 to 1.86 Å. Those two atoms are 3.03 Å apart. Its largest moments, in μB, are 0.61 on C."}}, {"method": "HSE06", "charge": -2, "stable_for_fermi_levels_eV": [4.18, 5.12], "net_spin_μB": 0, "structure": "One C lies 0.92 Å from a 4-fold site of Si, with 3 N at 1.48 to 1.50 Å and 1 Si at 1.94 Å. One Ge lies on a 4-fold site of Si, with 4 N at 1.81 to 1.87 Å. Those two atoms are 3.15 Å apart.", "energy_eV": {"HSE06": -3257.601}, "of_which_Kumagai_Oba_correction_eV": 0.83, "nearest_atoms": ["C 1.03 0.47 1.09", "Ge -1.03 -0.47 -1.09", "N -0.22 -0.06 0.52", "N 1.07 1.85 1.67", "N 2.26 -0.08 0.44", "N -0.31 -0.07 -2.71", "N -2.79 0.16 -1.14", "N -1.39 -2.31 -1.13", "Si 1.01 0.77 3.01"], "next_state_found": {"method": "HSE06", "higher_by_eV": {"HSE06": 0.12}, "net_spin_μB": 0, "structure": "One Ge lies on a 4-fold site of Si, with 3 N at 1.89 to 1.92 Å. One C lies 0.76 Å from a 4-fold site of Si, with 3 N at 1.27 to 1.45 Å. Those two atoms are 3.32 Å apart."}}, {"method": "HSE06", "charge": -3, "stable_for_fermi_levels_eV": null, "net_spin_μB": 1, "structure": "One Ge lies on a 4-fold site of Si, with 4 N at 1.81 to 1.86 Å. One C lies 0.96 Å from a 4-fold site of Si, with 2 N at 1.43 to 1.45 Å and 1 Si at 1.93 Å. Those two atoms are 2.94 Å apart. Of the host's other atoms, these have drawn together: N–Si from 3.11 to 1.91 Å. Its largest moments, in μB, are 0.67 on C.", "energy_eV": {"HSE06": -3252.137}, "of_which_Kumagai_Oba_correction_eV": 1.8}, {"method": "HSE06", "charge": -4, "stable_for_fermi_levels_eV": [5.12, 5.78], "net_spin_μB": 0, "structure": "One N lies between the sites, with 1 C at 1.28 Å, 2 Si at 1.80 to 1.83 Å and 2 N at 2.25 to 2.32 Å. One C lies 0.90 Å from a 4-fold site of Si, with 2 N at 1.28 to 1.42 Å. One Ge lies 0.36 Å from a 4-fold site of Si, with 3 N at 1.93 to 1.98 Å, 1 C at 2.37 Å and 1 Si at 2.50 Å. A 3-fold site of N is empty, 1.37 Å from the N, 1.44 Å from the C and 1.38 Å from the Ge. Of the host's other atoms, these have drawn together: N–Si from 3.11 to 1.88 Å.", "energy_eV": {"HSE06": -3247.358}, "of_which_Kumagai_Oba_correction_eV": 3.165, "nearest_atoms": ["N 0.44 0.41 1.05", "C 1.02 0.09 -0.05", "Ge -1.05 -0.46 -1.07", "N 2.41 -0.20 -0.02", "Si -1.13 -0.38 1.42", "Si 1.01 0.96 2.70", "N -1.41 -2.33 -1.42", "N -0.39 -0.03 -2.85", "N -2.89 0.20 -1.40", "N -0.48 0.03 3.07", "Si 2.21 -1.91 0.03", "N 1.07 2.00 -1.50", "N 1.64 2.37 1.90"], "next_state_found": {"method": "HSE06", "higher_by_eV": {"HSE06": 0.45}, "net_spin_μB": 0, "structure": "One N lies between the sites, with 1 C at 1.43 Å, 2 Si at 1.78 to 1.81 Å, 1 Ge at 2.30 Å and 1 N at 2.31 Å. One C lies between the sites, with 3 N at 1.43 to 1.52 Å and 1 Ge at 1.95 Å. One Ge lies between the sites, with 1 C at 1.95 Å, 3 N at 1.99 to 2.30 Å and 2 Si at 2.44 to 2.50 Å. A 4-fold site of Si is empty, 2.15 Å from the N, 1.73 Å from the C and 1.77 Å from the Ge. A 4-fold site of Si is empty, 2.15 Å from the N, 1.72 Å from the C and 1.78 Å from the Ge. A 3-fold site of N is empty, 1.13 Å from the N, 1.52 Å from the C and 1.24 Å from the Ge."}}, {"method": "HSE06", "charge": -5, "stable_for_fermi_levels_eV": null, "net_spin_μB": 1, "structure": "One N lies between the sites, with 1 C at 1.35 Å, 2 Si at 1.73 to 1.78 Å and 1 N at 2.24 Å. One C lies between the sites, with 2 N at 1.35 to 1.44 Å, 1 Si at 2.02 Å and 1 Ge at 2.28 Å. One Ge lies 0.40 Å from a 4-fold site of Si, with 3 N at 1.94 to 2.04 Å, 1 C at 2.28 Å and 1 Si at 2.52 Å. A 4-fold site of Si is empty, 1.37 Å from the N, 1.15 Å from the C and 2.70 Å from the Ge. A 3-fold site of N is empty, 1.35 Å from the N, 1.44 Å from the C and 1.34 Å from the Ge. The two empty sites are 1.73 Å apart. Of the host's other atoms, these have drawn together: N–Si from 3.11 to 1.86 Å. Its largest moments, in μB, are 0.43 on C and 0.15 on N.", "energy_eV": {"HSE06": -3241.309}, "of_which_Kumagai_Oba_correction_eV": 4.791}, {"method": "HSE06", "charge": -6, "stable_for_fermi_levels_eV": null, "net_spin_μB": 0, "structure": "One N lies between the sites, with 1 C at 1.42 Å, 1 Si at 1.68 Å and 1 Ge at 2.01 Å. One C lies between the sites, with 2 N at 1.42 to 1.49 Å and 2 Si at 1.93 to 1.97 Å. One Ge lies between the sites, with 4 N at 2.01 to 2.25 Å. A 4-fold site of Si is empty, 1.49 Å from the N, 1.79 Å from the C and 2.01 Å from the Ge. A 3-fold site of N is empty, 1.03 Å from the N, 2.41 Å from the C and 1.07 Å from the Ge. The two empty sites are 1.73 Å apart. Of the host's other atoms, these have drawn apart: Si–N from 1.74 to 2.86 Å.", "energy_eV": {"HSE06": -3234.863}, "of_which_Kumagai_Oba_correction_eV": 6.888}], "search": {"charges_tried": [-6, -5, -4, -3, -2, -1, 0, 1, 2], "r2SCAN_relaxations_in_the_small_cell": 505, "r2SCAN_relaxations_in_the_main_cell": 73, "HSE06_relaxations": 39}, "host_crystal": {"lattice": "relaxed in r²SCAN", "primitive_cell_Å": ["0.0000 0.0000 -2.9056", "3.8027 -6.5865 0.0000", "-7.6055 0.0000 0.0000"], "atoms_Å": ["Si -4.0126 -3.9121 -2.1792", "Si 0.2099 -2.6744 -0.7264", "Si 1.3817 -5.4311 -0.7264", "Si -5.1844 -1.1554 -2.1792", "Si -2.2112 -1.5190 -2.1792", "Si -1.5916 -5.0676 -0.7264", "N -3.8027 -2.1955 -2.1792", "N 0.0000 -4.3910 -0.7264", "N -2.4278 -4.6168 -2.1792", "N -1.3750 -1.9697 -0.7264", "N -4.8211 -4.4109 -0.7264", "N 1.0184 -2.1756 -2.1792", "N 1.4094 -6.3806 -2.1792", "N -5.2121 -0.2059 -0.7264"], "static_permittivity_in_r2SCAN_xx_yy_zz": [7.7, 7.7, 7.7], "supercells": {"small": {"atoms": 84, "nearest_image_Å": 9.6}, "main": {"atoms": 168, "nearest_image_Å": 13.2, "matrix": [[0, 2, 1], [0, 1, -1], [-4, -1, 0]], "k_point": [0.105, -0.188, -0.292]}, "large": {"atoms": 336, "nearest_image_Å": 16.3}}}, "notes_on_the_results": {"notes_with_values_in_HSE06_unless_they_name_another_method": ["C_Si–Ge_Si(-4) has more of the host's atoms off their sites than at 0, so its further carriers may be held by the rearranged host as much as by the defect.", "C_Si–Ge_Si(-4) has more electrons than such parts usually hold, near the conduction band, so some may be the host's own.", "C_Si–Ge_Si(-4) has a charge correction of 3.2 eV, so its energy is less sure.", "C_Si–Ge_Si(+2) has a state in which atoms of the host have joined or left their sites, which isn't counted, whether the host or a guest holds the further holes. It would lie under the less positive charges for a Fermi level below 0.41 eV.", "C_Si(-4) is metastable: in r²SCAN the same atoms are 0.20 eV lower as another defect, which isn't counted and wasn't itself searched. There: One N lies between the sites, with 1 C at 1.28 Å, 2 Si at 1.79 to 2.11 Å and 1 N at 2.21 Å. One C lies 0.39 Å from a 3-fold site of N, with 1 N at 1.28 Å and 2 Si at 1.79 to 1.83 Å. A 4-fold site of Si is empty, 2.39 Å from the N and 1.98 Å from the C. Those two atoms are 1.28 Å apart.", "C_Si(-4) has more electrons than such parts usually hold, near the conduction band, so some may be the host's own.", "C_Si(-4) has a charge correction of 3.4 eV, so its energy is less sure.", "C_Si(+2) has a state in which atoms of the host have joined or left their sites, which isn't counted, whether the host or a guest holds the further holes. It would lie under the less positive charges for a Fermi level below 0.19 eV."]}, "run_times": ["search of many r²SCAN relaxations, four at a time, in the small cell, 11 runs (84 atoms): 525 to 2,096 s each on 16 vCPUs (AMD EPYC, Intel Xeon).", "r²SCAN relaxation, in the main cell, 75 runs: 43 to 293 s each on 8 vCPUs (AMD EPYC, Intel Xeon).", "HSE06 band edges, in the primitive cell (14 atoms): 13 s on 32 vCPUs (AMD EPYC).", "r²SCAN band edges, in the primitive cell, 2 runs (14 atoms): 4 to 16 s each on 32 vCPUs (AMD EPYC).", "HSE06 relaxation, in the main cell, 40 runs: 5 to 17 s each on one H100.", "r²SCAN relaxation, in the large cell: 35 s on 32 vCPUs (AMD EPYC).", "r²SCAN relaxation, in the large cell, 5 runs: 5 to 7 s each on one H100.", "PBE0 relaxation, in the main cell, 6 runs: 5 to 9 s each on one H100.", "PBE0 band edges, in the primitive cell (14 atoms): 11 s on 32 vCPUs (AMD EPYC)."]}